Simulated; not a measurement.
{"formula": "Cu3SbF12", "space_group": "Im-3m", "property": "Bader charges", "method": {"name": "r²SCAN, with Bader's analysis of the density", "program": "our DFT code", "known_error": "In our tests on over 100 crystals, our DFT code's and VASP's mean charges of an element differed by 0.01 e in the median, and by about 0.3 e at most, in perchlorates, where our DFT code's match a calculation with all the electrons."}, "notes": ["A Bader charge is not an oxidation state: in a salt it's usually smaller, and in an alloy it also counts how the atoms share the space.", "Our own script averages the atoms' charges, and gives any maximum of the density on a bond between two like atoms of a non-metal or metalloid to those atoms.", "Electrons between the atoms, as in an electride, count as an atom's unless the density has a maximum there.", "The values leave out spin–orbit coupling.", "The remaining notes are on the crystal's structure and ground state.", "Without a U, r²SCAN can turn an insulating oxide or halide with moments into a metal.", "r²SCAN can give a metal moments that are too large, or that the real one lacks, and can choose the wrong order."], "structure": {"cell": {"a": 7.748}, "sites": [["Cu", "6b", 0, 0.5, 0.5], ["Sb", "2a", 0, 0, 0], ["F", "12d", 0.25, 0, 0.5], ["F", "12e", 0.242, 0, 0]], "relaxed_in": "r²SCAN", "starting_structure": "a calculated one from the Materials Project"}, "values": {"mean_charges_e": {"Cu": 1.62, "Sb": 3.43, "F": -0.69}, "mean_basin_volumes_Å3": {"Cu": 8.0, "Sb": 8.0, "F": 15.1}}, "ground_state": {"method": "r²SCAN", "program": "our DFT code", "energy_above_hull_meV_per_atom": 71, "magnetic_order": "antiferromagnetic"}, "notes_on_the_results": {"notes": ["The basins leave out 8% of the cell, where the density is under 0.001 electrons per bohr³.", "The remaining notes are on the crystal's structure and ground state.", "The ground state's Fermi level lies about 0.2 eV below a gap of about 0.6 eV, with 2 holes between them for every 32 atoms."]}, "run_times": {"this_property": ["Our DFT code, r²SCAN single point with Bader charges (32 atoms, 500 k-points, spin-polarised): 74 s on 16 vCPUs (AMD EPYC)."]}}